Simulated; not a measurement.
{"material": "amorphous In₄₆Zn₃₃Sn₂₁ oxide", "family": "amorphous oxide semiconductors", "design": {"base": "In", "second": "Sn", "second_percent": 21, "third": "Zn", "third_percent": 33, "fourth": null, "fourth_percent": 0}, "nominal_atomic_percent": {"In": 18.85, "O": 59.02, "Sn": 8.61, "Zn": 13.52}, "method": "One cell of this glass, which learned potentials quenched from the melt and DFT then relaxed. One cell's values scatter about the glass's. Springs kept the hot anions from pairing. So fast a quench leaves more disorder than a real glass has, and the composition may really crystallise or unmix. VASP then calculated the cells in r²SCAN+rVV10 at one k-point, without spin. A cell counts as relaxed if no force is over 0.15 eV/Å. A learned potential proposes how the ions follow a strain or a field, and directions in which it slides are pinned. That can leave one cell's modulus a fifth too high. The moduli are Voigt's averages, an upper bound. Neighbours are counted within 1.32 times the cation's usual distance to its three nearest anions, and their means are over the cations. The mean bond length averages each kind of bond's median. The formation energy is from the elements' crystals and molecules, whose runs had their own cutoff and k-meshes, with no correction. The electrons' responses are plain r²SCAN's. ε∞ is from our DFT code, by perturbation theory on a 3×3×3 mesh, with the cells as VASP had relaxed them. The ions' part of κ is VASP's, with Born charges from a finite field at one k-point. The spectrum is VASP's, of independent electrons on a 3×3×3 mesh, with the empty bands raised by HSE06's shift. Tauc's line is fitted where α is 30,000 to 200,000 per cm, and no gap is given where it ends well below the cells' lowest transitions. The index is at 633 nm, from our DFT code's ε∞, with that spectrum's dispersion.", "check_against_measurements": {"summary": "Against measurements on dense films and bulk glasses of oxides and oxynitrides, this method's mean error, and its root-mean-square error in a change, were: density 1% low and 5% (45 cases); Young's modulus 18% low and 21% (29 cases); index 1% high and 3% (34 cases); dielectric constant κ 3% low and 37% (76 cases); Tauc gap 13% low and 23% (31 cases, and 1 with no value). Over amorphous materials of all sorts, they were 1% high and 2% for 50 bond lengths, and 1% high and 13% for 53 coordination numbers. No formation energy or thermal conductivity was compared. Those cases had ε∞ from VASP's finite field at one k-point, so the index and κ with our DFT code's ε∞ haven't been compared with measurements.", "properties": {"density": {"bar": "met", "least_change_taken_as_resolved": "12%"}, "Young's modulus": {"bar": "missed, with an error in a change of 21% (23% among films), against a bar of 11% and 64% for predicting no change", "least_change_taken_as_resolved": "26%"}, "refractive index": {"bar": "missed, with an error in a change of 4.1% among films, against a bar of 3.5% and 19% for predicting no change", "least_change_taken_as_resolved": "7%"}, "dielectric constant κ": {"bar": "missed, with an error in a change of 37% (45% among films), against a bar of 15% and 90% for predicting no change", "least_change_taken_as_resolved": "57%"}, "mean bond length": {"bar": "missed, with an error in a change of 2.7% among films, against a bar of 2% and 22% for predicting no change", "least_change_taken_as_resolved": "4%"}, "mean coordination number": {"bar": "missed, with an error in a change of 13% (15% among films), against a bar of 10% and 69% for predicting no change", "least_change_taken_as_resolved": "17%"}}}, "atoms_in_the_cell": {"In": 18, "O": 58, "Sn": 9, "Zn": 13}, "density_g_per_cm3": 6.475, "youngs_modulus_gpa": 115.353, "mean_coordination": 5.15, "mean_bond_length_angstrom": 2.086, "formation_energy_ev_per_atom": -1.713, "static_dielectric_constant": 15.416, "refractive_index": 2.173, "bulk_modulus_gpa": 110.129, "shear_modulus_gpa": 43.515, "electronic_dielectric_constant": 4.419, "hse06_gap_between_levels_at_gamma_ev": 2.112, "failures": [], "structure_from_the_learned_potential": {"cubic_cell_side_angstrom": 10.818, "positions_angstrom": {"In": [[2.267, 1.123, 6.618], [6.923, 7.678, 2.96], [4.739, 0.335, 8.816], [4.899, 6.36, 5.538], [4.812, 3.749, 7.054], [4.31, 6.317, 9.47], [3.645, 6.895, 2.166], [9.241, 5.254, 4.48], [2.167, 0.978, 0.695], [9.962, 0.41, 1.445], [1.581, 9.255, 9.576], [7.98, 5.554, 0.915], [5.784, 3.668, 10.275], [7.972, 2.432, 6.86], [4.721, 9.646, 5.094], [7.467, 9.708, 7.15], [1.531, 7.157, 5.068], [10.402, 6.447, 8.28]], "O": [[6.015, 7.996, 4.849], [5.929, 1.684, 9.902], [9.698, 2.819, 8.048], [0.633, 5.287, 4.982], [5.999, 4.483, 5.413], [3.085, 10.577, 2.122], [0.644, 9.145, 4.742], [7.761, 9.557, 3.206], [7.27, 0.745, 5.799], [0.503, 4.22, 10.716], [9.105, 9.193, 5.972], [8.103, 7.551, 1.024], [0.328, 7.52, 10.248], [0.987, 4.826, 8.084], [9.468, 0.524, 3.78], [3.412, 7.894, 5.672], [7.653, 7.966, 8.431], [4.104, 1.805, 7.406], [5.445, 0.08, 3.57], [8.792, 9.905, 0.036], [7.08, 2.673, 3.577], [4.136, 5.563, 3.646], [2.956, 2.722, 0.032], [2.115, 9.981, 7.544], [3.908, 4.272, 8.994], [6.249, 5.794, 10.09], [7.851, 1.065, 1.641], [1.342, 2.673, 5.421], [0.712, 7.583, 7.007], [1.985, 7.619, 3.036], [3.37, 10.469, 10.235], [5.186, 8.119, 1.692], [10.435, 9.722, 8.588], [0.002, 0.706, 6.585], [5.17, 3.843, 1.471], [9.44, 1.692, 10.437], [0.626, 10.781, 10.642], [3.918, 2.901, 3.856], [3.275, 4.868, 6.1], [0.66, 1.725, 2.07], [5.416, 6.266, 7.582], [9.432, 4.432, 2.388], [5.267, 9.773, 7.232], [1.416, 1.832, 8.595], [2.977, 0.013, 4.955], [7.782, 3.64, 0.226], [6.768, 3.798, 8.036], [3.135, 7.892, 9.134], [8.889, 5.763, 6.809], [10.638, 9.337, 2.213], [1.843, 4.454, 2.567], [3.084, 5.869, 0.421], [6.945, 5.55, 2.853], [9.34, 3.312, 5.383], [9.047, 7.181, 3.77], [8.933, 5.608, 9.544], [6.085, 9.972, 10.306], [8.123, 0.544, 8.379]], "Sn": [[7.568, 0.633, 10.425], [7.353, 5.914, 8.166], [2.38, 4.144, 4.466], [5.632, 4.067, 3.449], [1.963, 3.595, 9.333], [10.329, 0.936, 8.755], [7.339, 0.666, 3.735], [9.545, 9.123, 3.968], [0.188, 9.507, 6.703]], "Zn": [[9.434, 3.67, 9.836], [8.186, 2.96, 2.015], [4.595, 9.758, 0.86], [3.757, 1.053, 3.494], [9.876, 8.373, 0.661], [3.289, 4.002, 1.427], [1.177, 6.033, 0.208], [10.483, 1.731, 4.831], [3.541, 8.606, 7.444], [1.729, 9.549, 3.062], [0.269, 3.587, 1.841], [7.382, 8.491, 10.275], [0.041, 3.85, 6.66]]}}, "structure_relaxed_by_dft": {"cubic_cell_side_angstrom": 10.801, "positions_angstrom": {"In": [[2.256, 1.115, 6.606], [6.916, 7.666, 2.948], [4.733, 0.325, 8.797], [4.897, 6.358, 5.528], [4.798, 3.74, 7.041], [4.312, 6.315, 9.459], [3.642, 6.886, 2.158], [9.214, 5.244, 4.478], [2.17, 0.973, 0.688], [9.951, 0.407, 1.445], [1.579, 9.235, 9.563], [7.982, 5.543, 0.909], [5.771, 3.662, 10.26], [7.953, 2.431, 6.843], [4.711, 9.635, 5.075], [7.446, 9.684, 7.132], [1.523, 7.142, 5.056], [10.398, 6.434, 8.279]], "O": [[6.017, 7.992, 4.842], [5.91, 1.68, 9.886], [9.676, 2.819, 8.034], [0.619, 5.275, 4.973], [5.998, 4.474, 5.413], [3.091, 10.562, 2.117], [0.647, 9.135, 4.742], [7.75, 9.54, 3.199], [7.254, 0.739, 5.781], [0.497, 4.208, 10.699], [9.086, 9.18, 5.957], [8.097, 7.539, 1.027], [0.341, 7.5, 10.238], [0.993, 4.824, 8.065], [9.455, 0.524, 3.763], [3.407, 7.887, 5.64], [7.635, 7.949, 8.415], [4.096, 1.796, 7.389], [5.43, 0.08, 3.548], [8.774, 9.89, 0.04], [7.071, 2.67, 3.575], [4.14, 5.562, 3.642], [2.956, 2.717, 0.03], [2.105, 9.965, 7.537], [3.904, 4.27, 8.976], [6.243, 5.79, 10.083], [7.828, 1.063, 1.636], [1.342, 2.662, 5.407], [0.712, 7.567, 6.996], [1.981, 7.608, 3.025], [3.363, 10.455, 10.216], [5.184, 8.111, 1.696], [10.4, 9.697, 8.579], [10.794, 0.705, 6.574], [5.162, 3.815, 1.475], [9.43, 1.686, 10.425], [0.626, 10.757, 10.626], [3.916, 2.906, 3.869], [3.264, 4.874, 6.093], [0.676, 1.714, 2.074], [5.407, 6.259, 7.569], [9.423, 4.434, 2.379], [5.253, 9.756, 7.211], [1.409, 1.832, 8.582], [2.969, 0.017, 4.939], [7.767, 3.628, 0.224], [6.757, 3.794, 8.03], [3.122, 7.875, 9.119], [8.879, 5.758, 6.792], [10.63, 9.32, 2.211], [1.838, 4.457, 2.564], [3.085, 5.855, 0.42], [6.941, 5.539, 2.848], [9.317, 3.303, 5.367], [9.036, 7.168, 3.768], [8.925, 5.611, 9.54], [6.071, 9.948, 10.287], [8.093, 0.544, 8.36]], "Sn": [[7.55, 0.631, 10.41], [7.344, 5.903, 8.152], [2.369, 4.14, 4.462], [5.629, 4.062, 3.447], [1.961, 3.595, 9.317], [10.305, 0.933, 8.737], [7.324, 0.664, 3.718], [9.536, 9.107, 3.957], [0.177, 9.487, 6.697]], "Zn": [[9.416, 3.662, 9.82], [8.183, 2.953, 2.012], [4.594, 9.753, 0.869], [3.746, 1.069, 3.48], [9.868, 8.364, 0.65], [3.282, 3.991, 1.427], [1.17, 6.015, 0.249], [10.462, 1.731, 4.817], [3.523, 8.577, 7.421], [1.736, 9.549, 3.075], [0.268, 3.573, 1.84], [7.371, 8.471, 10.261], [0.038, 3.842, 6.644]]}}, "run_times": ["r²SCAN response to a field in our DFT code, 4 runs (98 to 102 atoms): 28 to 34 s each on one H100."]}